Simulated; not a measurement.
{"series": "AlH2(dmap)* (dmap is 1-dimethylamino-2-propoxide, C5H12NO), on the clean faces of conductors", "what_changes": "the face", "about": "These values are gathered from the members' own records, and the series may have further members that aren't given here. A pair of members is compared in the methods that have both. The methods disagree on it if two put it in opposite orders, each by more than any stated margin, and it's otherwise too close to tell if one is within that margin. Signs are counted likewise. A percentage is null where the mean size is within the margin. Agreement between methods doesn't show that they're right.", "quantities": [{"quantity": "the energy of AlH2(dmap)(g) → AlH2(dmap)*, in eV", "methods_and_checks": ["Plane-wave PAW DFT. rev-vdW-DF2 made the structures and vibrations, from starts that learned potentials proposed, and r²SCAN+rVV10, optB88-vdW and RPBE are single points on those structures. optB88-vdW is close kin to rev-vdW-DF2, so their agreement shows little, and RPBE has no dispersion, so it binds large fragments too weakly. A star marks what is adsorbed. Each fragment is alone in its cell on a clean face, where a film that grows is crowded and rough. Energies are electronic, with no zero-point energy unless they say so. Against 9 binding energies of H, O and small molecules on Ru, Rh and Ir, derived from measurements, the mean absolute error was 0.33 eV (29% of the mean size) in rev-vdW-DF2, 0.49 (43%) in r²SCAN+rVV10, 0.33 (29%) in optB88-vdW and 0.29 (25%) in RPBE. In rev-vdW-DF2, all of them were too strong. RPBE's error is mostly that of NH₃ and two alkanes, which it binds too weakly or not at all. In rev-vdW-DF2, 7 differences between them of over 0.2 eV (0.61 on average) were 25% off, and 100% had the right sign. So rev-vdW-DF2 missed our pass mark (0.2 eV and 25%, with differences under 50% off and 85% right in sign). Trends between faces are barely tested. No measured case had a halogen, a precursor or a large ligand, or was on Mo or a compound. In all 26 whole reactions that were checked against tabulated enthalpies (of metal halides, carbonyls and RuO₄), all four methods put the way from the gaseous precursor to the film too far uphill, by a mean 1.6 to 1.9 eV a molecule (47% to 57% of the mean size). Their spread doesn't show this error, and how it's shared among the steps is unknown."], "members": [{"member": "Cu(111)", "note": "In DFT 1 of its 5 starts didn't stay whole, and the lowest of those became AlH(dmap)* + H*, so this minimum may be a high and short-lived one, whose energy is no guide to how strongly the face binds it.", "rev-vdW-DF2": -1.64, "r²SCAN+rVV10": -2.13, "optB88-vdW": -1.62, "RPBE": -0.57}, {"member": "Ni(111)", "note": "In DFT 1 of its 2 starts didn't stay whole, and the lowest of those became Al(dmap)* + 2 H*, so this minimum may be a high and short-lived one, whose energy is no guide to how strongly the face binds it.", "rev-vdW-DF2": -2.38, "r²SCAN+rVV10": -2.74, "optB88-vdW": -2.37, "RPBE": -0.72}, {"member": "NiAl(100)", "rev-vdW-DF2": -3.26, "r²SCAN+rVV10": -3.67, "optB88-vdW": -3.29, "RPBE": -2.02}, {"member": "NiAl(110)", "rev-vdW-DF2": -2.17, "r²SCAN+rVV10": -2.51, "optB88-vdW": -2.17, "RPBE": -0.9}, {"member": "Ni₂Al₃(10-11)", "rev-vdW-DF2": -2.55, "r²SCAN+rVV10": -2.91, "optB88-vdW": -2.54, "RPBE": -1.4}, {"member": "η₂-CuAl(001)", "rev-vdW-DF2": -2.67, "r²SCAN+rVV10": -3.02, "optB88-vdW": -2.72, "RPBE": -1.43}, {"member": "θ-CuAl₂(001)", "rev-vdW-DF2": -2.26, "r²SCAN+rVV10": -2.53, "optB88-vdW": -2.3, "RPBE": -1.16}, {"member": "θ-CuAl₂(101)", "rev-vdW-DF2": -1.74, "r²SCAN+rVV10": -2.23, "optB88-vdW": -1.74, "RPBE": -0.61}], "agreement": {"margin": 0.05, "all methods but RPBE": {"on_each_member's_sign": {"agree": 8, "disagree": 0}, "on_each_pair's_order": {"agree": 27, "disagree": 0, "too_close_to_tell": 1}}, "all methods": {"on_each_member's_sign": {"agree": 8, "disagree": 0}, "on_each_pair's_order": {"agree": 23, "disagree": 2, "too_close_to_tell": 3}}, "r²SCAN+rVV10 against rev-vdW-DF2": {"on_each_member's_sign": {"agree": 8, "disagree": 0}, "on_each_pair's_order": {"agree": 27, "disagree": 0, "too_close_to_tell": 1}, "mean_difference": -0.384, "mean_absolute_difference_as_percent_of_the_mean_size": 16.4, "mean_absolute_difference_in_changes_between_members_as_percent_of_their_mean_size": 14.3}, "optB88-vdW against rev-vdW-DF2": {"on_each_member's_sign": {"agree": 8, "disagree": 0}, "on_each_pair's_order": {"agree": 28, "disagree": 0}, "mean_difference": -0.01, "mean_absolute_difference_as_percent_of_the_mean_size": 0.9, "mean_absolute_difference_in_changes_between_members_as_percent_of_their_mean_size": 5.0}, "RPBE against rev-vdW-DF2": {"on_each_member's_sign": {"agree": 8, "disagree": 0}, "on_each_pair's_order": {"agree": 24, "disagree": 2, "too_close_to_tell": 2}, "mean_difference": 1.23, "mean_absolute_difference_as_percent_of_the_mean_size": 52.8, "mean_absolute_difference_in_changes_between_members_as_percent_of_their_mean_size": 31.3}}}]}